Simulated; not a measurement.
{"series": "β-Hydride elimination from X in Nb(NtBu)X3, in the gas", "what_changes": "the ligand X", "about": "These values are gathered from the members' own records, and the series may have further members that aren't given here. A pair of members is compared in the methods that have both. The methods disagree on it if two put it in opposite orders, each by more than any stated margin, and it's otherwise too close to tell if one is within that margin. Signs are counted likewise. A percentage is null where the mean size is within the margin. Agreement between methods doesn't show that they're right.", "quantities": [{"quantity": "the reaction's enthalpy at 298 K, in kJ/mol", "methods_and_checks": ["Single points, in Gaussian bases, on PBE0-D3(BJ) structures, with shared vibrational and spin–orbit terms. CCSD(T) is in a triple-zeta basis, with MP2's correction to quadruple zeta. A member may never have been made. The check that follows covers only the members that are marked as within it. On 16 measured enthalpies of reductive elimination (of H2, CH4, SiH4 or a halogen, mostly from groups 13 and 14), ωB97M-V is off by a mean of 11 kJ/mol (3.7%), and passes the marks that were set beforehand."], "members": [{"member": "Nb(NtBu)Et3 (X = Et)", "ωB97M-V": 111.7, "PBE0-D3(BJ)": 129.3, "r²SCAN-D4": 125.1, "ωB97M(2)": 111.1, "CCSD(T)": 110.0}, {"member": "Nb(NtBu)(NMe2)3 (X = NMe2, dimethylamido)", "ωB97M-V": 177.4, "PBE0-D3(BJ)": 191.5, "r²SCAN-D4": 187.0, "ωB97M(2)": 180.9, "CCSD(T)": 177.6}, {"member": "Nb(NtBu)(NEt2)3 (X = NEt2, diethylamido)", "ωB97M-V": 157.9, "PBE0-D3(BJ)": 169.4, "r²SCAN-D4": 160.9, "ωB97M(2)": 161.5}, {"member": "Nb(NtBu)(OiPr)3 (X = OiPr, isopropoxo)", "ωB97M-V": 193.1, "PBE0-D3(BJ)": 199.9, "r²SCAN-D4": 199.2, "ωB97M(2)": 196.2}], "agreement": {"margin": 4.0, "all methods": {"on_each_member's_sign": {"agree": 4, "disagree": 0}, "on_each_pair's_order": {"agree": 6, "disagree": 0}}, "PBE0-D3(BJ) against ωB97M-V": {"on_each_member's_sign": {"agree": 4, "disagree": 0}, "on_each_pair's_order": {"agree": 6, "disagree": 0}, "mean_difference": 12.5, "mean_absolute_difference_as_percent_of_the_mean_size": 7.8, "mean_absolute_difference_in_changes_between_members_as_percent_of_their_mean_size": 13.3}, "r²SCAN-D4 against ωB97M-V": {"on_each_member's_sign": {"agree": 4, "disagree": 0}, "on_each_pair's_order": {"agree": 6, "disagree": 0}, "mean_difference": 8.02, "mean_absolute_difference_as_percent_of_the_mean_size": 5.0, "mean_absolute_difference_in_changes_between_members_as_percent_of_their_mean_size": 13.2}, "ωB97M(2) against ωB97M-V": {"on_each_member's_sign": {"agree": 4, "disagree": 0}, "on_each_pair's_order": {"agree": 6, "disagree": 0}, "mean_difference": 2.4, "mean_absolute_difference_as_percent_of_the_mean_size": 1.7, "mean_absolute_difference_in_changes_between_members_as_percent_of_their_mean_size": 4.9}, "CCSD(T) against ωB97M-V": {"on_each_member's_sign": {"agree": 2, "disagree": 0}, "on_each_pair's_order": {"agree": 1, "disagree": 0}, "mean_difference": -0.75, "mean_absolute_difference_as_percent_of_the_mean_size": 0.7, "mean_absolute_difference_in_changes_between_members_as_percent_of_their_mean_size": 2.9}}}, {"quantity": "the saddle point's enthalpy over the separate reactants at 298 K, in kJ/mol", "methods_and_checks": ["Single points, in Gaussian bases, on PBE0-D3(BJ) structures, with shared vibrational and spin–orbit terms. CCSD(T) is in a triple-zeta basis, with MP2's correction to quadruple zeta. A member may never have been made. The check that follows covers only the members that are marked as within it. A check on 9 measured activation energies (of β-hydride elimination from alkyls of B, Al and Ga, and of the decay of SiH4, Si2H6 and GeH4) missed its marks, as only 5 gave a saddle in PBE0. With ωB97M-V added for such saddles, 9 of the same cases give one, and ωB97M-V is off by a mean of 10 kJ/mol (6.3%), and most on Si2H6, whose saddle lies under its products. Its changes between like molecules are 83% off, and too few are clear for a verdict."], "members": [{"member": "Nb(NtBu)(NMe2)3 (X = NMe2, dimethylamido)", "note": "In enthalpy the saddle lies below the separate products, so parting those takes more than this barrier.", "ωB97M-V": 175.3, "PBE0-D3(BJ)": 187.1, "r²SCAN-D4": 176.5, "ωB97M(2)": 175.0, "CCSD(T)": 171.7}, {"member": "Nb(NtBu)(NEt2)3 (X = NEt2, diethylamido)", "note": "In enthalpy the saddle lies below the separate products, so parting those takes more than this barrier.", "ωB97M-V": 157.4, "PBE0-D3(BJ)": 168.1, "r²SCAN-D4": 156.8, "ωB97M(2)": 160.4}, {"member": "Nb(NtBu)(OiPr)3 (X = OiPr, isopropoxo)", "note": "In enthalpy the saddle lies below the separate products, so parting those takes more than this barrier.", "ωB97M-V": 180.1, "PBE0-D3(BJ)": 190.4, "r²SCAN-D4": 185.2, "ωB97M(2)": 184.1}], "agreement": {"margin": 4.0, "all methods": {"on_each_member's_sign": {"agree": 3, "disagree": 0}, "on_each_pair's_order": {"agree": 2, "disagree": 0, "too_close_to_tell": 1}}, "PBE0-D3(BJ) against ωB97M-V": {"on_each_member's_sign": {"agree": 3, "disagree": 0}, "on_each_pair's_order": {"agree": 2, "disagree": 0, "too_close_to_tell": 1}, "mean_difference": 10.9, "mean_absolute_difference_as_percent_of_the_mean_size": 6.4, "mean_absolute_difference_in_changes_between_members_as_percent_of_their_mean_size": 6.6}, "r²SCAN-D4 against ωB97M-V": {"on_each_member's_sign": {"agree": 3, "disagree": 0}, "on_each_pair's_order": {"agree": 3, "disagree": 0}, "mean_difference": 1.9, "mean_absolute_difference_as_percent_of_the_mean_size": 1.3, "mean_absolute_difference_in_changes_between_members_as_percent_of_their_mean_size": 25.1}, "ωB97M(2) against ωB97M-V": {"on_each_member's_sign": {"agree": 3, "disagree": 0}, "on_each_pair's_order": {"agree": 3, "disagree": 0}, "mean_difference": 2.23, "mean_absolute_difference_as_percent_of_the_mean_size": 1.4, "mean_absolute_difference_in_changes_between_members_as_percent_of_their_mean_size": 18.9}}}]}